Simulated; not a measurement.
{"material": "amorphous SiO₂/largely crystalline HfO₂ with an oxide layer of 75% Ti and 25% Dy", "family": "dipole layers between amorphous silica and largely crystalline hafnia", "design": {"dopant": "Dy", "codopant": "Ti", "share": 75}, "added_cations_1e14_per_cm2": {"Dy": 1.81, "Ti": 5.44}, "method": "Learned potentials made this structure. NEP89 quenched the two films, and PET-MAD relaxed them, and then, with every mass set to 25 u, melted the middle of the stack at 5000 K, held it at 3200 K for 4.5 ps, cooled it to 1400 K in 9 ps and then to 100 K, and relaxed it. r²SCAN in our DFT code at 500 eV (PAW, Γ point, dipole correction) then relaxed it for up to 12 steps, towards 0.12 eV/Å. Atoms tagged 0 stayed where the potentials put them, and those tagged 2 moved as one body. The undoped stacks' and crystalline oxides' values were calculated beforehand in our DFT code, with the same PAW files. A threshold shift is the vacuum step of a blank, which is the same stack with a layer of HfO₂, less this stack's. The learned potential is poor for open 4f shells, so it melted Y in place of Dy, and only the DFT relaxation tells the two apart. There Dy is trivalent, with its 4f electrons held in the core, so their levels are left out of the gap.", "check_against_measurements": "This method missed its check: for six elements, differences between mean shifts were 0.32 V off, where 0.25 was allowed and predicting no change gives 0.44. That supports a large change's direction, and not its size. The other quantities are unchecked. Measured with Dy alone, in other stacks: about −0.25 V from a 1 nm cap, of which an unknown share reached the interface (Van Elshocht et al., Journal of Vacuum Science and Technology B 27, 209, 2009). Measured with Ti alone, in other stacks: about +0.25 V for 1 nm of its oxide (Maeng et al., Applied Physics Letters 96, 082905, 2010).", "limits": "There is no silicon channel, gate metal or fixed charge, and the layer was put at the interface by hand. The potentials have no explicit long-range electrostatics. PET-MAD's energies favour large dipoles more than r²SCAN's do, so it probably exaggerates differences between layers. The slab's free faces can set its gap. The melt's height is fixed by an assumed volume for each oxide, which the added thickness mostly repeats.", "note": "This is one small glass. Its step scatters from glass to glass by 0.6 to 1.2 V, depending on the layer, so only the mean of many is a prediction. A state's shares are as our DFT code divides it among the atoms, and another division would give other shares.", "caution": "Some of these results are doubtful; see the notes after them.", "zero_of_the_shifts": "The blank only adds HfO₂ to HfO₂, which should shift nothing, yet its vacuum step lies 0.26 ± 0.05 V from that of the stack with no layer, for an unknown cause. So the zero of these shifts is unsure by about that much, and those from the blank were mostly more negative than the measured ones. This layer's mean shift is negative from the blank and positive from the stack with no layer, so the calculation doesn't show which way it moves a threshold.", "threshold_shift_of_all_cells_V": {"mean": -0.011, "standard_error": 0.064, "cells": 127, "mean_from_the_stack_with_no_layer": 0.257}, "r2SCAN": {"vacuum_step_hafnia_less_silica_eV": -0.701, "slab_gap_eV": 2.838, "highest_filled_state_shares": {"O": 0.95, "Si": 0.0, "Hf": 0.04, "Ti": 0.0, "Dy": 0.0}, "lowest_empty_state_shares": {"O": 0.21, "Si": 0.01, "Hf": 0.02, "Ti": 0.76, "Dy": 0.0}, "threshold_shift_V": -0.066, "largest_force_left_eV_per_angstrom": 0.095, "dopants": {"Dy": {"effective_coordination_number": 4.88, "oxygen_bond_angstrom": 2.225, "share_of_its_oxygens_on_Si": 0.56, "share_of_its_oxygens_on_Hf": 0.22}, "Ti": {"effective_coordination_number": 4.3, "oxygen_bond_angstrom": 1.871, "share_of_its_oxygens_on_Si": 0.42, "share_of_its_oxygens_on_Hf": 0.58}}, "Si_O_Si_bridges": 37, "oxygens_on_one_Si": 22, "O_O_bonds": 0}, "structure_from_the_learned_potentials": {"cell_angstrom": [10.5, 10.5, 29.0], "elements": "O Si Si O O Si Si O O Si O O O O O O Si Si O O O O O Si O O O O O Si O O Si Si Si O O O O O Si O Si O O Si O Si O O O O O O Si Si Si O Si O Si O O O O O Si Si Si O O O O O Hf O O O O O Hf O Hf O Hf O O O O Hf O O O O O Hf O Hf Hf O Hf O O Hf Hf O O O O Hf O O Hf O O Hf Hf O Hf Hf O Hf Hf O O O Hf O O O O Hf O Hf O O Hf Hf O O O O O O O Ti O Ti O O O Dy Ti Ti O O O O O Dy O O Ti O O O Ti", "tags": "10001001011011011111001100001111101001110010110010011001110010110010011122221221212122121122222112222121121211221221121211111121211221122211111111111111111111111111111", "positions_angstrom": [[0.614, 2.199, 10.574], [0.858, 0.258, 6.534], [0.683, 7.931, 6.186], [0.767, 7.976, 7.816], [2.156, 4.458, 10.132], [5.648, 7.048, 6.44], [1.409, 3.101, 6.599], [10.18, 1.063, 16.277], [6.904, 7.275, 5.388], [4.591, 2.763, 9.673], [10.365, 9.242, 12.49], [8.52, 2.298, 8.061], [5.073, 3.22, 11.16], [4.977, 8.325, 11.565], [2.857, 6.079, 7.905], [8.862, 4.294, 14.384], [9.918, 8.411, 19.1], [6.442, 8.825, 11.019], [10.033, 7.096, 10.864], [1.643, 8.625, 10.272], [10.346, 3.455, 6.34], [1.143, 9.414, 5.652], [5.217, 3.14, 15.586], [4.162, 6.906, 11.645], [4.306, 6.373, 5.784], [8.108, 4.556, 6.84], [7.948, 8.412, 7.472], [8.141, 2.042, 5.588], [7.427, 7.543, 11.046], [7.299, 2.422, 9.19], [8.544, 5.347, 11.946], [2.675, 6.96, 12.34], [6.544, 6.669, 16.861], [8.178, 8.204, 5.852], [0.982, 0.01, 16.223], [1.36, 10.481, 8.056], [1.685, 6.778, 5.658], [3.196, 1.976, 9.94], [6.349, 9.344, 9.465], [10.372, 7.228, 18.107], [8.206, 0.493, 6.142], [6.148, 6.028, 7.588], [9.423, 5.442, 13.338], [6.993, 0.261, 7.236], [2.96, 4.632, 13.515], [0.192, 8.523, 11.077], [1.627, 2.932, 8.186], [8.802, 3.104, 6.665], [10.046, 9.565, 9.87], [5.395, 8.51, 7.17], [6.852, 3.969, 9.091], [7.832, 1.945, 10.627], [3.982, 6.406, 10.115], [9.749, 0.4, 6.656], [2.838, 5.842, 6.311], [1.815, 2.863, 9.784], [8.542, 6.434, 10.738], [5.031, 5.766, 12.4], [6.639, 9.308, 7.905], [1.596, 1.596, 5.966], [1.945, 5.904, 13.388], [2.412, 4.269, 6.026], [5.316, 6.481, 18.009], [5.76, 1.784, 9.079], [9.667, 7.594, 5.662], [8.064, 9.692, 5.147], [3.283, 5.267, 9.24], [0.899, 9.18, 8.907], [7.376, 5.182, 8.157], [8.378, 5.952, 9.194], [0.483, 5.312, 12.913], [4.272, 4.063, 8.752], [4.612, 6.591, 22.042], [4.282, 8.341, 23.853], [3.134, 10.091, 23.427], [7.091, 4.841, 23.806], [8.406, 5.0, 19.91], [9.536, 8.344, 23.85], [7.134, 10.095, 21.847], [0.687, 1.35, 20.108], [0.47, 1.342, 22.32], [2.916, 5.267, 16.442], [5.727, 4.841, 22.328], [0.822, 3.141, 15.027], [3.137, 3.091, 23.424], [1.839, 4.847, 23.803], [0.861, 3.057, 18.085], [7.14, 6.585, 21.845], [9.196, 6.944, 14.025], [7.518, 9.977, 19.783], [4.61, 3.091, 22.034], [4.608, 10.094, 22.042], [9.861, 6.595, 22.037], [1.838, 1.342, 23.793], [9.535, 4.847, 23.853], [2.076, 10.255, 19.722], [9.344, 9.863, 18.536], [8.39, 6.592, 23.43], [5.725, 1.344, 22.332], [9.533, 1.337, 23.848], [8.388, 3.092, 23.435], [0.411, 5.227, 16.788], [1.884, 3.095, 21.84], [2.094, 3.234, 19.755], [3.94, 1.473, 15.141], [7.14, 3.092, 21.849], [6.003, 1.161, 20.218], [9.86, 3.096, 22.045], [1.297, 0.004, 17.841], [6.602, 10.052, 15.925], [9.854, 10.092, 22.032], [7.094, 8.341, 23.799], [9.939, 1.438, 18.444], [1.884, 10.089, 21.84], [1.889, 6.591, 21.84], [7.289, 3.182, 19.695], [6.967, 6.523, 19.76], [4.279, 1.346, 23.853], [4.527, 4.293, 17.249], [3.137, 6.59, 23.428], [3.479, 4.255, 18.95], [4.899, 1.039, 18.538], [1.598, 6.986, 16.667], [7.823, 2.222, 15.567], [0.638, 4.701, 20.111], [0.46, 8.996, 15.752], [0.475, 4.846, 22.326], [7.817, 6.468, 17.823], [1.841, 8.344, 23.797], [8.446, 1.374, 19.821], [0.663, 8.737, 20.105], [8.388, 10.091, 23.429], [7.091, 1.346, 23.808], [9.918, 4.98, 18.573], [6.058, 8.358, 20.133], [4.281, 4.837, 23.848], [0.474, 8.345, 22.322], [5.723, 8.343, 22.328], [5.832, 2.891, 18.239], [3.215, 1.499, 19.609], [5.966, 4.808, 20.223], [3.84, 9.628, 18.998], [8.842, 3.225, 18.196], [6.71, 10.375, 17.991], [3.299, 8.164, 16.53], [3.928, 7.921, 18.144], [6.298, 5.306, 16.019], [6.908, 3.703, 15.064], [8.369, 9.558, 14.866], [8.568, 8.064, 19.953], [1.56, 6.783, 14.678], [6.126, 1.428, 12.43], [9.596, 2.417, 14.839], [1.634, 3.806, 16.449], [3.176, 2.692, 16.752], [2.164, 0.499, 15.271], [4.77, 0.37, 16.633], [7.047, 10.047, 11.85], [4.095, 2.163, 13.254], [9.608, 0.942, 11.3], [9.453, 1.578, 13.34], [5.704, 0.426, 14.369], [9.734, 8.653, 14.299], [2.522, 7.066, 18.61], [6.399, 3.519, 13.354], [6.342, 8.09, 16.142], [4.58, 4.011, 12.811]]}, "structure_after_r2SCAN": {"cell_angstrom": [10.5, 10.5, 29.0], "elements": "O Si Si O O Si Si O O Si O O O O O O Si Si O O O O O Si O O O O O Si O O Si Si Si O O O O O Si O Si O O Si O Si O O O O O O Si Si Si O Si O Si O O O O O Si Si Si O O O O O Hf O O O O O Hf O Hf O Hf O O O O Hf O O O O O Hf O Hf Hf O Hf O O Hf Hf O O O O Hf O O Hf O O Hf Hf O Hf Hf O Hf Hf O O O Hf O O O O Hf O Hf O O Hf Hf O O O O O O O Ti O Ti O O O Dy Ti Ti O O O O O Dy O O Ti O O O Ti", "tags": "10001001011011011111001100001111101001110010110010011001110010110010011122221221212122121122222112222121121211221221121211111121211221122211111111111111111111111111111", "positions_angstrom": [[0.658, 2.201, 10.554], [0.858, 0.258, 6.534], [0.683, 7.931, 6.186], [0.767, 7.976, 7.816], [2.209, 4.49, 10.105], [5.648, 7.048, 6.44], [1.409, 3.101, 6.599], [10.561, 1.105, 16.178], [6.904, 7.275, 5.388], [4.638, 2.838, 9.752], [10.666, 9.119, 12.506], [8.52, 2.298, 8.061], [5.104, 3.395, 11.192], [5.208, 8.272, 11.57], [2.857, 6.079, 7.905], [9.154, 4.249, 14.266], [10.452, 8.566, 18.958], [6.652, 8.811, 11.005], [10.224, 7.032, 10.766], [1.76, 8.634, 10.198], [10.346, 3.455, 6.34], [1.143, 9.414, 5.652], [5.371, 3.543, 15.063], [4.411, 6.843, 11.616], [4.306, 6.373, 5.784], [8.108, 4.556, 6.84], [7.948, 8.412, 7.472], [8.141, 2.042, 5.588], [7.653, 7.55, 11.01], [7.363, 2.45, 9.237], [8.747, 5.313, 11.874], [2.897, 6.931, 12.238], [7.004, 6.826, 16.594], [8.178, 8.204, 5.852], [1.384, 0.084, 16.123], [1.36, 10.481, 8.056], [1.685, 6.778, 5.658], [3.248, 2.025, 9.973], [6.405, 9.326, 9.468], [10.884, 7.343, 17.994], [8.206, 0.493, 6.142], [6.148, 6.028, 7.588], [9.656, 5.438, 13.238], [6.993, 0.261, 7.236], [3.128, 4.694, 13.605], [0.371, 8.451, 11.065], [1.627, 2.932, 8.186], [8.802, 3.104, 6.665], [10.104, 9.518, 9.928], [5.395, 8.51, 7.17], [6.852, 3.969, 9.091], [7.986, 2.01, 10.644], [4.206, 6.323, 10.09], [9.749, 0.4, 6.656], [2.838, 5.842, 6.311], [1.859, 2.888, 9.781], [8.716, 6.406, 10.674], [5.249, 5.753, 12.472], [6.639, 9.308, 7.905], [1.596, 1.596, 5.966], [2.134, 5.956, 13.316], [2.412, 4.269, 6.026], [5.735, 6.605, 17.698], [5.828, 1.778, 9.298], [9.667, 7.594, 5.662], [8.064, 9.692, 5.147], [3.361, 5.267, 9.22], [0.899, 9.18, 8.907], [7.376, 5.182, 8.157], [8.442, 5.917, 9.152], [0.711, 5.311, 12.814], [4.306, 4.036, 8.701], [5.191, 6.791, 21.84], [4.861, 8.541, 23.65], [3.712, 10.291, 23.224], [7.67, 5.041, 23.604], [8.937, 5.189, 19.673], [10.114, 8.544, 23.648], [7.713, 10.295, 21.645], [1.26, 1.539, 19.93], [1.049, 1.541, 22.118], [3.342, 5.473, 16.239], [6.306, 5.04, 22.126], [1.124, 3.204, 14.946], [3.716, 3.291, 23.222], [2.418, 5.047, 23.6], [1.367, 3.243, 17.903], [7.718, 6.785, 21.643], [9.4, 6.897, 13.959], [8.052, 10.149, 19.569], [5.189, 3.291, 21.831], [5.187, 10.294, 21.84], [10.44, 6.795, 21.835], [2.416, 1.541, 23.59], [10.113, 5.047, 23.651], [2.653, 10.426, 19.542], [9.878, 10.016, 18.388], [8.969, 6.792, 23.228], [6.304, 1.544, 22.129], [10.111, 1.537, 23.646], [8.967, 3.292, 23.233], [0.868, 5.378, 16.587], [2.463, 3.295, 21.638], [2.638, 3.404, 19.559], [4.265, 1.552, 15.021], [7.719, 3.292, 21.646], [6.56, 1.416, 19.992], [10.439, 3.295, 21.842], [1.799, 0.196, 17.702], [7.092, 10.265, 15.687], [10.433, 10.292, 21.83], [7.672, 8.541, 23.596], [10.467, 1.597, 18.316], [2.463, 10.288, 21.637], [2.468, 6.791, 21.638], [7.793, 3.362, 19.461], [7.508, 6.722, 19.551], [4.858, 1.546, 23.65], [4.99, 4.543, 17.018], [3.715, 6.79, 23.226], [3.986, 4.451, 18.723], [5.44, 1.248, 18.332], [2.031, 7.162, 16.522], [8.072, 2.162, 15.408], [1.199, 4.871, 19.925], [0.898, 9.052, 15.758], [1.054, 5.046, 22.123], [8.26, 6.739, 17.594], [2.42, 8.543, 23.595], [8.99, 1.55, 19.662], [1.219, 8.916, 19.918], [8.967, 10.291, 23.226], [7.669, 1.546, 23.605], [10.466, 5.098, 18.404], [6.604, 8.556, 19.917], [4.86, 5.037, 23.645], [1.053, 8.545, 22.12], [6.301, 8.543, 22.126], [6.328, 3.102, 17.92], [3.772, 1.681, 19.414], [6.511, 4.997, 19.993], [4.383, 9.82, 18.743], [9.347, 3.367, 17.992], [7.242, 10.572, 17.771], [3.708, 8.341, 16.213], [4.447, 8.155, 17.794], [6.82, 5.414, 15.786], [7.274, 3.692, 14.792], [8.881, 9.554, 14.772], [9.105, 8.234, 19.805], [1.674, 6.971, 14.496], [6.185, 1.442, 12.149], [9.952, 2.402, 14.788], [2.08, 3.964, 16.233], [3.633, 2.856, 16.559], [2.526, 0.574, 15.124], [5.26, 0.551, 16.453], [7.306, 10.061, 11.757], [4.255, 2.164, 13.127], [9.703, 0.897, 11.302], [9.933, 1.518, 13.332], [6.05, 0.545, 14.166], [10.188, 8.516, 14.291], [3.051, 7.338, 18.376], [6.81, 3.367, 13.111], [6.732, 8.284, 15.944], [4.798, 4.027, 13.027]]}, "notes_on_the_results": {"known_limit": "Where our DFT code holds a lanthanide's 4f shell in the core, it uses pslibrary's PAW files with an added f projector. That projector was set by agreement with VASP, so a repeat in VASP isn't wholly independent. "}, "run_times": ["melt and quench of 2 cells with the learned potential PET-MAD, 64 runs (167 atoms): 2,048 to 5,146 s each on 4 vCPUs (AMD EPYC, Intel Xeon).", "r²SCAN relaxation in our DFT code, 127 runs (167 atoms): 100 to 1,174 s each on 16 vCPUs (AMD EPYC, Intel Xeon).", "HSE06 single point in our DFT code, 4 runs (167 atoms): 507 to 1,115 s each on 16 vCPUs (AMD EPYC, Intel Xeon)."]}